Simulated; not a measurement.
{"formula": "Ca4LaS5", "space_group": "I4/mmm", "property": "orbital make-up of the electronic states", "method": {"name": "r²SCAN, with Löwdin's projections of the states", "program": "our DFT code", "known_error": "In our tests on 61 crystals, our DFT code and VASP agreed within 0.05 eV on a centre and 1 point on a share nine times in ten, but another choice of orbitals often changes a share by 10 to 60% of itself, and typically moves a centre by 0.1 eV, or by 0.3 for an early metal's d and 0.7 for a metal's p."}, "notes": ["Our DFT code projects the states on free atoms' orbitals, made orthogonal by Löwdin's method, and our own script averages over energy, so counts and shares are approximate.", "A shell's centre is the mean energy of the middle 80% of its filled states, over all its element's atoms, and its marks are the means around their 10% and 90% points. Its count includes its share of the bonds, so a formally empty shell has one too.", "Energies are from the Fermi level, and states are counted down to −12 eV, or −17 for La 5d and S 3p. A shell may have gaps between its marks, so its centre is a mean and needn't be a level. Weight in a distant band can pull a mark far out, and the centre too.", "Densities of states are of both spins, and are converged to about 5%, except beside narrow peaks and in dips. Those at the Fermi level are averaged over about 0.1 eV, so beside a steep edge they take in its tail.", "The rest of the states lies in shells that aren't named, such as most elements' outer s, or in no orbital, as between the atoms. Most metals' empty p shells aren't projected on, so their neighbours' counts and shares take in part of that weight.", "The empty d shell of Ca is projected on for the shares, and not for the counts.", "The d shells of Ca and La are wide enough to take in part of the neighbours' states, so their weight in the filled states and at the Fermi level can be too high.", "The f shell of La is empty in the free atom, so its count is mixed in from other states, and its weight in the filled states and at the Fermi level depends much on the projection."], "structure": {"cell": {"a": 4.061, "c": 28.744}, "sites": [["Ca", "4e", 0, 0, 0.201], ["Ca", "4e", 0, 0, 0.3981], ["La", "2a", 0, 0, 0], ["S", "2b", 0, 0, 0.5], ["S", "4e", 0, 0, 0.1022], ["S", "4e", 0, 0, 0.2996]], "relaxed_in": "r²SCAN", "starting_structure": "a calculated one from the Alexandria database"}, "values": {"filled_shells": {"La 5d": {"electrons_per_atom": 2.2, "centre_eV": null, "lower_mark_eV": null, "upper_mark_eV": -0.2}, "La 4f": {"electrons_per_atom": 0.2, "centre_eV": -3.46, "lower_mark_eV": -5.1, "upper_mark_eV": -0.2}, "S 3p": {"electrons_per_atom": 5.2, "centre_eV": -4.36, "lower_mark_eV": -5.4, "upper_mark_eV": -3.6}}, "states_at_the_fermi_level_per_eV_per_atom": 0.16, "mean_states_per_eV_per_atom_in_ranges_from_the_fermi_level": {"−1.5 to 0 eV": 0.067, "−0.3 to 0 eV": 0.15, "0 to 0.3 eV": 0.18, "0 to 1.5 eV": 0.41}, "shares_at_the_fermi_level_percent": {"La 5d": 51, "Ca 3d": 29, "La 4f": 7, "S 3p": 7, "the rest": 6}, "states_at_the_fermi_level_per_eV_per_atom_of_its_element": {"Ca 3d": 0.11, "La 5d": 0.8, "La 4f": 0.11, "S 3p": 0.02}}, "ground_state": {"method": "r²SCAN", "program": "our DFT code", "energy_above_hull_meV_per_atom": 28, "magnetic_order": "none"}, "notes_on_the_results": {"notes": ["Part of La 5d lies far down, among the s bands, which pull its lower mark down to −11.3 eV, and can pull its centre too, which comes out at −4.09 eV, so neither is given as a value.", "Within 1.5 eV of the Fermi level the density of states, per eV and atom and averaged over about 0.1 eV, is highest (1.21) at the upper end of that range. Unaveraged, it is under 0.002, as in a gap or a very light band, from about −2.93 to −1.43 eV."]}, "run_times": {"this_property": ["Our DFT code, r²SCAN single point with density of states, 2 runs (10 atoms, 9×9×9 k-mesh, 16×16×16 k-mesh for the density of states): 27 to 31 s each on 16 vCPUs (AMD EPYC).", "Of these, the runs added for the analysis of the shells (methods run: r²SCAN) used 7.2 vCPU-minutes.", "Of these, the runs added for the analysis of the Fermi level (methods run: r²SCAN) used 8.3 vCPU-minutes.", "A calculation may also rest on runs that weren't added for it."]}}